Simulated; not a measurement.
{"formula": "YScB4", "space_group": "P6/mmm", "property": "orbital make-up of the electronic states", "method": {"name": "r²SCAN, with Löwdin's projections of the states", "program": "our DFT code", "known_error": "In our tests on 61 crystals, our DFT code and VASP agreed within 0.05 eV on a centre and 1 point on a share nine times in ten, but another choice of orbitals often changes a share by 10 to 60% of itself, and typically moves a centre by 0.1 eV, or by 0.3 for an early metal's d and 0.7 for a metal's p."}, "notes": ["Our DFT code projects the states on free atoms' orbitals, made orthogonal by Löwdin's method, and our own script averages over energy, so counts and shares are approximate.", "A shell's centre is the mean energy of the middle 80% of its filled states, over all its element's atoms, and its marks are the means around their 10% and 90% points. Its count includes its share of the bonds, so a formally empty shell has one too.", "Energies are from the Fermi level, and states are counted down to −17 eV. A shell may have gaps between its marks, so its centre is a mean and needn't be a level. Weight in a distant band can pull a mark far out, and the centre too.", "Densities of states are of both spins, and are converged to about 5%, except beside narrow peaks and in dips. Those at the Fermi level are averaged over about 0.1 eV, so beside a steep edge they take in its tail.", "The rest of the states lies in shells that aren't named, such as most elements' outer s, or in no orbital, as between the atoms. Most metals' empty p shells aren't projected on, so their neighbours' counts and shares take in part of that weight.", "The d shells of Y and Sc are wide enough to take in part of the neighbours' states, so their weight in the filled states and at the Fermi level can be too high."], "structure": {"cell": {"a": 3.214, "c": 7.415}, "sites": [["Y", "1a", 0, 0, 0], ["Sc", "1b", 0, 0, 0.5], ["B", "4h", "1/3", "2/3", 0.2655]], "relaxed_in": "r²SCAN", "starting_structure": "a calculated one from the Open Quantum Materials Database"}, "values": {"filled_shells": {"Y 4d": {"electrons_per_atom": 2.0, "centre_eV": -2.84, "lower_mark_eV": -8.6, "upper_mark_eV": -0.3}, "Sc 3d": {"electrons_per_atom": 1.8, "centre_eV": -2.57, "lower_mark_eV": -7.8, "upper_mark_eV": -0.4}, "B 2p": {"electrons_per_atom": 2.5, "centre_eV": -3.27, "lower_mark_eV": -7.7, "upper_mark_eV": -1.0}}, "states_at_the_fermi_level_per_eV_per_atom": 0.29, "mean_states_per_eV_per_atom_in_ranges_from_the_fermi_level": {"−1.5 to 0 eV": 0.36, "−0.3 to 0 eV": 0.29, "0 to 0.3 eV": 0.29, "0 to 1.5 eV": 0.2}, "shares_at_the_fermi_level_percent": {"Y 4d": 35, "B 2p": 31, "Sc 3d": 30, "the rest": 4}, "states_at_the_fermi_level_per_eV_per_atom_of_its_element": {"Y 4d": 0.6, "Sc 3d": 0.52, "B 2p": 0.13}}, "ground_state": {"method": "r²SCAN", "program": "our DFT code", "energy_above_hull_meV_per_atom": 14, "magnetic_order": "none"}, "notes_on_the_results": {"notes": ["Within 1.5 eV of the Fermi level the density of states, per eV and atom and averaged over about 0.1 eV, is highest (0.50) at −1.10 eV. Within 1.5 eV of the Fermi level it is lowest (0.060) at the upper end of that range."]}, "run_times": {"this_property": ["Our DFT code, r²SCAN single point with density of states (6 atoms, 845 k-points, 4,761-point k-mesh for the density of states): 12 s on 4 vCPUs (AMD EPYC)."]}}